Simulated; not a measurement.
{"title": "GeH₃Cl(g) → GeH₃* + Cl*, at an adatom and the nearest rest atom (bare Ge and bare Ge) on Ge(111)-2×2 with adatoms", "sort": "dissociative adsorption", "process": "epitaxy on Ge from the vapour, or its doping, pretreatment or contamination", "equation": "GeH₃Cl(g) → GeH₃* + Cl*", "surface": "Ge(111)-2×2 with adatoms: one adatom over a second-layer atom (the T4 site) and one rest atom in each 2×2 unit, as a model of the clean face's larger reconstruction. It is clean. The site is an adatom and the nearest rest atom (Ge and Ge), which are bare. In the equation, * marks a group on the surface.", "molecules": ["chlorogermane"], "series": [{"series": "dissociative adsorption, as the reaction changes (crystal: Ge; face: (111)-2×2 with adatoms; cover of the other sites: none; at an adatom and the nearest rest atom (bare Ge and bare Ge))", "what_changes": "the reaction", "here": "GeH₃Cl(g) → GeH₃* + Cl*"}, {"series": "dissociative adsorption, as the crystal changes (reaction: GeH₃Cl(g) → GeH₃* + Cl*; face: (111)-2×2 with adatoms; cover of the other sites: none; site: an adatom and the nearest rest atom)", "what_changes": "the crystal", "here": "Ge, at an adatom and the nearest rest atom (bare Ge and bare Ge)"}], "method": {"slab": "The slab has 8 atomic layers, and was built at the bulk's r²SCAN+rVV10 lattice constants. Its lowest two layers are held, as is the underside's ending of H. The top's reconstruction and cover were chosen, and weren't tested against others. For this record DFT relaxed all but the 36 held atoms of the slab's 111 (Ge₉₉H₁₂), in a periodic cell of 13.86 by 13.86 Å at 60° (1.66 nm²) that is 30 Å high.", "dft": "Plane-wave PAW DFT in our DFT code, with a cutoff of 510 eV (around which the plane waves fade out), a 2×2 mesh of k-points shifted from Γ by 0.5 and 0.5 of a step, Gaussian smearing of 0.02 eV and a dipole correction. Each gas is one molecule in a box, at the same cutoff. Structures were converged on r²SCAN+rVV10's own forces, to 0.03 eV/Å unless a doubt says otherwise, by our optimiser, in which a learned potential only chooses the next point. Each energy is then a single point with a search for lower electronic states, magnetic ones included. The values in HSE06-D3(BJ), rev-vdW-DF2 and RPBE are such single points on r²SCAN+rVV10's structures, and not those methods' own minima or saddles. RPBE has no dispersion term, so can put a state that dispersion binds, as it does a large adsorbed molecule, far too high.", "search": "Paths were searched with the potential PET-MAD (PET-MAD-S 1.6, learned from r²SCAN without spin), with D3(BJ) added. From 4 choices of reacting atoms it relaxed 101 poses with the bonds half made, tried to climb from 16 of them to saddles, and drove the bonds from 10 other starts, and found 12 paths, repeats included. The choices were of these sorts: GeH₃ goes to the Ge adatom and Cl to the Ge rest atom; GeH₃ goes to the Ge rest atom and Cl to the Ge adatom. 3 of the lowest paths were then tried in DFT. The record gives one that runs downhill from the gas if there is one, and otherwise the lowest, preferring those without side reactions. Each saddle has a negative curvature in DFT, and was followed down on both sides. A lower path, or another reaction altogether, may exist. Any barrier between the gas and the path's start wasn't searched for in DFT.", "zero_point_terms": "They are harmonic, from the vibrations of 16 atoms at and around the reacting bonds, with all the others held. Each is for r²SCAN+rVV10's own states, and needn't suit a method whose value is between others.", "warnings": "The optimiser's points go through the program's interface for dynamics, which can warn of a trajectory's energy whenever the search jumps to an unrelated structure. A real change of electronic state at a given structure shows against its single point, and is then listed as a doubt."}, "known_errors": ["This sort of step missed our check against measurements. Against 3 measured activation energies of hydrides' and HCl's sticking on Si(001) and Ge(001), with zero-point terms added and the lowest of our mechanisms for each, r²SCAN+rVV10 was off by 0.33 eV on average (98% of their mean size), and too low in each. On the same structures the error was 0.26 eV (77%) in HSE06-D3(BJ), 0.21 eV (62%) in rev-vdW-DF2, 0.19 eV (57%) in RPBE. An apparent activation energy of sticking is only a rough measure of the saddle's energy from the gas.", "In 94 random steps of this kind, a second search with two to four times the tries found a path more than 0.1 eV lower, or one with no barrier, in 6, where barriers averaged 1.0 eV. Six slower ones hadn't ended, and neither search can find a mechanism that wasn't among its routes.", "On our structures, mostly of non-metals, VASP's single points repeated 133 of r²SCAN+rVV10's barriers to 0.008 eV on average (1% of their mean size), and 159 reaction energies to 0.012 eV (1%). A finer k-mesh moved such values by under 0.01 eV on average (under 1%), and by 0.17 eV at most.", "Energies are electronic ones, extrapolated to no smearing, with no zero-point, thermal or entropy terms and no spin–orbit coupling. They hold for this slab and coverage, and the slab's size wasn't varied for this case."], "reacting_bonds": {"site_and_mechanism": "GeH₃ goes to the Ge rest atom and Cl to the Ge adatom", "bonds_to_form": ["Ge112–Ge3", "Cl113–Ge110"], "bonds_to_break": ["Ge112–Cl113"], "bonds_free_to_break_or_stay": ["Ge110–Ge4"]}, "outcome": "One saddle was found on the path.", "values": [{"quantity": "barrier", "definition": "The energy of the saddle less that of the adsorbed complex. The path itself starts 0.08 eV above the latter, and no barrier between those two was calculated.", "eV": {"r²SCAN+rVV10": 0.18, "HSE06-D3(BJ)": 0.2, "rev-vdW-DF2": 0.22, "RPBE": 0.24}, "agreement": "The slab's 3 methods with dispersion span 0.04 eV, or 22% of r²SCAN+rVV10's value.", "zero_point_term_to_add_eV": {"r²SCAN+rVV10": 0.0}}, {"quantity": "saddle's energy from the gas", "definition": "The energy of the saddle less that of the reactants apart. It's negative where the saddle lies below the gas's level.", "eV": {"r²SCAN+rVV10": -0.19, "HSE06-D3(BJ)": -0.32, "rev-vdW-DF2": -0.13, "RPBE": 0.43}, "agreement": "The slab's 3 methods with dispersion agree on the sign, and span 0.19 eV, or 100% of r²SCAN+rVV10's value. RPBE, without dispersion, has the opposite sign to r²SCAN+rVV10.", "zero_point_term_to_add_eV": {"r²SCAN+rVV10": 0.01}}, {"quantity": "reverse barrier", "definition": "The energy of the saddle less that of the path's end.", "eV": {"r²SCAN+rVV10": 1.24, "HSE06-D3(BJ)": 1.3, "rev-vdW-DF2": 1.02, "RPBE": 1.17}, "agreement": "The slab's 3 methods with dispersion span 0.28 eV, or 23% of r²SCAN+rVV10's value.", "zero_point_term_to_add_eV": {"r²SCAN+rVV10": 0.01}}, {"quantity": "largest rise", "definition": "Each method's own largest rise from one state to a later one, between the reactants and the products, among the states that it calculated. In r²SCAN+rVV10 it's from the adsorbed complex to the saddle.", "eV": {"r²SCAN+rVV10": 0.18, "HSE06-D3(BJ)": 0.2, "rev-vdW-DF2": 0.22, "RPBE": 0.43}, "agreement": "The slab's 3 methods with dispersion span 0.04 eV, or 22% of r²SCAN+rVV10's value.", "zero_point_term_to_add_eV": {"r²SCAN+rVV10": 0.0}}, {"quantity": "adsorption energy", "definition": "The energy of the adsorbed complex less that of the reactants apart. It's negative where the gas binds, before it reacts. Only places near the reacting sites were searched.", "eV": {"r²SCAN+rVV10": -0.38, "HSE06-D3(BJ)": -0.52, "rev-vdW-DF2": -0.35, "RPBE": 0.19}, "agreement": "The slab's 3 methods with dispersion agree on the sign, and span 0.17 eV, or 45% of r²SCAN+rVV10's value. RPBE, without dispersion, has the opposite sign to r²SCAN+rVV10.", "zero_point_term_to_add_eV": {"r²SCAN+rVV10": 0.01}}, {"quantity": "reaction energy", "definition": "The energy of the path's end less that of the reactants apart. It's negative where the step releases energy. The product is the minimum in which this path ends, and may not be the lowest.", "eV": {"r²SCAN+rVV10": -1.43, "HSE06-D3(BJ)": -1.62, "rev-vdW-DF2": -1.15, "RPBE": -0.75}, "agreement": "The slab's 3 methods with dispersion agree on the sign, and span 0.47 eV, or 33% of r²SCAN+rVV10's value. RPBE, without dispersion, has the same sign as r²SCAN+rVV10.", "zero_point_term_to_add_eV": {"r²SCAN+rVV10": 0.01}}], "rate_constants": {"about": "log₁₀ of rates in s⁻¹ over one saddle at one site, by harmonic transition-state theory. Each takes its method's energies, and r²SCAN+rVV10's quantum vibrations of the atoms that the zero-point terms cover, with those under 50 cm⁻¹ raised to that. The spread is that of the methods with dispersion. It isn't the whole error, since tunnelling, other paths, anharmonic motion and the other atoms' entropy are left out. None is given where a barrier is too low for the theory, or from a molecule that the method binds by under 3kT. They haven't been checked against measurements, and aren't rates of growth or etching.", "tables": [{"of": "From the gas over the saddle. It's for a free site and an ideal gas at 1 Torr, and holds while adsorbed molecules mostly desorb again. None is given where they would mostly fill the site.", "rates": [{"celsius": 300, "log10_per_second": {"r²SCAN+rVV10": 2.6, "HSE06-D3(BJ)": 3.7, "rev-vdW-DF2": 2.0, "RPBE": -2.9}, "spread_in_decades": 1.7}, {"celsius": 400, "log10_per_second": {"r²SCAN+rVV10": 2.5, "HSE06-D3(BJ)": 3.4, "rev-vdW-DF2": 2.0, "RPBE": -2.2}, "spread_in_decades": 1.4}, {"celsius": 500, "log10_per_second": {"r²SCAN+rVV10": 2.4, "HSE06-D3(BJ)": 3.2, "rev-vdW-DF2": 2.0, "RPBE": -1.7}, "spread_in_decades": 1.2}]}, {"of": "From the adsorbed complex over the saddle. The molecule can desorb instead, so this doesn't rank gases by how readily they react.", "rates": [{"celsius": 300, "log10_per_second": {"r²SCAN+rVV10": 9.7, "HSE06-D3(BJ)": 9.6, "rev-vdW-DF2": 9.4, "RPBE": null}, "spread_in_decades": 0.3}, {"celsius": 400, "log10_per_second": {"r²SCAN+rVV10": 10.0, "HSE06-D3(BJ)": 9.8, "rev-vdW-DF2": 9.7, "RPBE": null}, "spread_in_decades": 0.3}, {"celsius": 500, "log10_per_second": {"r²SCAN+rVV10": 10.2, "HSE06-D3(BJ)": 10.0, "rev-vdW-DF2": 9.9, "RPBE": null}, "spread_in_decades": 0.3}]}, {"of": "Backwards from the path's end over the saddle.", "rates": [{"celsius": 300, "log10_per_second": {"r²SCAN+rVV10": 1.0, "HSE06-D3(BJ)": 0.5, "rev-vdW-DF2": 2.9, "RPBE": 1.6}, "spread_in_decades": 2.4}, {"celsius": 400, "log10_per_second": {"r²SCAN+rVV10": 2.6, "HSE06-D3(BJ)": 2.2, "rev-vdW-DF2": 4.3, "RPBE": 3.1}, "spread_in_decades": 2.1}, {"celsius": 500, "log10_per_second": {"r²SCAN+rVV10": 3.9, "HSE06-D3(BJ)": 3.5, "rev-vdW-DF2": 5.3, "RPBE": 4.3}, "spread_in_decades": 1.8}]}]}, "states": {"about": "All of these are r²SCAN+rVV10's, unless a key names another method. An atom's number is its place in the cell, and a bonded neighbour is any atom within about 1.3 times the sum of the covalent radii, which at a saddle can be a mere contact. Energies count from the surface before the step, with any arriving gas far away. An imaginary wavenumber is from DFT's curvature along a direction that the optimiser's model gave, so its size is a lower limit. Stiff vibrations are the harmonic ones above 1300 cm⁻¹, of the atoms around the reacting bonds alone. Bader's charges are left out where their basins were doubtful, and on a slab with covalent bonds between like atoms, where their signs can mislead. Löwdin's are on another scale, and are too positive by the electrons that their orbitals miss, as their mean shows. A slab's gap and edges are those of the whole thin slab at its k-points, surface states and underside included, so they aren't the material's own. Those points omit Γ, so they can overstate even the slab's gap, and serve only to compare states. Where a molecule has no bound empty level, its LUMO is a state of its box. The dipole is the whole cell's, and is positive where its positive end is on top.", "in_order": [{"state": "the surface before the step", "is": "a minimum", "lengths_Å": {"Ge110–Ge4": 2.63}, "bonded_neighbours_Å": {"Ge3": "Ge14 2.48, Ge17 2.48, Ge15 2.48", "Ge4": "Ge16 2.49, Ge13 2.50, Ge18 2.50, Ge110 2.63", "Ge110": "Ge16 2.59, Ge2 2.62, Ge4 2.63, Ge6 2.63"}, "loewdin_charges_e": {"Ge3": -0.09, "Ge4": 0.03, "Ge110": 0.11, "mean of all atoms": 0.03}, "gap_eV": {"r²SCAN+rVV10": 0.6, "HSE06-D3(BJ)": 0.87}, "band_edges_from_the_vacuum_eV": {"r²SCAN+rVV10": {"highest_filled": -4.81, "lowest_empty": -4.21}, "HSE06-D3(BJ)": {"highest_filled": -4.88, "lowest_empty": -4.01}}, "dipole_e_Å": -0.26}, {"state": "the arriving gas", "is": "a molecule of GeH₃Cl", "lengths_Å": {"Ge112–Cl113": 2.16}, "stiff_vibrations_per_cm": [2168, 2184, 2184], "bonded_neighbours_Å": {"Ge112": "H114 1.52, H116 1.52, H115 1.52, Cl113 2.16", "Cl113": "Ge112 2.16"}, "loewdin_charges_e": {"Ge112": 0.65, "Cl113": -0.29, "mean of all atoms": 0.05}, "homo_lumo_gap_eV": {"r²SCAN+rVV10": 6.65, "HSE06-D3(BJ)": 7.32}}, {"state": "the adsorbed complex", "is": "a minimum off the path, the lowest that was found with the gas whole, which may lie at another site", "energy_eV": -0.38, "lengths_Å": {"Ge112–Cl113": 2.17, "Ge112–Ge10": 3.97, "Cl113–Ge3": 3.82}, "stiff_vibrations_per_cm": [2141, 2164, 2175], "bonded_neighbours_Å": {"Ge3": "Ge14 2.48, Ge17 2.48, Ge15 2.48", "Ge10": "Ge19 2.48, Ge22 2.50, Ge24 2.51, Ge111 2.64", "Ge112": "H115 1.52, H114 1.52, H116 1.52, Cl113 2.17", "Cl113": "Ge112 2.17"}, "loewdin_charges_e": {"Ge3": -0.08, "Ge10": 0.01, "Ge112": 0.61, "Cl113": -0.27, "mean of all atoms": 0.03}, "gap_eV": {"r²SCAN+rVV10": 0.59, "HSE06-D3(BJ)": 0.87}, "dipole_e_Å": -0.22}, {"state": "the path's start", "is": "a minimum", "energy_eV": -0.29, "lengths_Å": {"Ge112–Ge3": 3.64, "Cl113–Ge110": 3.32, "Ge112–Cl113": 2.19, "Ge110–Ge4": 2.61}}, {"state": "the saddle", "is": "a saddle", "energy_eV": -0.19, "lengths_Å": {"Ge112–Ge3": 2.89, "Cl113–Ge110": 2.75, "Ge112–Cl113": 2.37, "Ge110–Ge4": 2.66}, "angles_deg": {"Cl113–Ge112–Ge3": 149, "Ge112–Cl113–Ge110": 84, "Ge4–Ge110–Cl113": 145}, "imaginary_wavenumber_per_cm": 86, "stiff_vibrations_per_cm": [2132, 2190, 2195], "bonded_neighbours_Å": {"Ge3": "Ge15 2.45, Ge14 2.47, Ge17 2.47, Ge112 2.89", "Ge4": "Ge16 2.49, Ge13 2.50, Ge18 2.50, Ge110 2.66", "Ge110": "Ge2 2.63, Ge6 2.63, Ge4 2.66, Ge16 2.69, Cl113 2.75", "Ge112": "H114 1.51, H115 1.51, H116 1.51, Cl113 2.37, Ge3 2.89", "Cl113": "Ge112 2.37, Ge110 2.75"}, "loewdin_charges_e": {"Ge3": -0.12, "Ge4": 0.03, "Ge110": 0.17, "Ge112": 0.51, "Cl113": -0.29, "mean of all atoms": 0.03}, "gap_eV": {"r²SCAN+rVV10": 0.57, "HSE06-D3(BJ)": 0.85}, "dipole_e_Å": -0.39}, {"state": "the path's end", "is": "a minimum", "energy_eV": -1.43, "lengths_Å": {"Ge112–Ge3": 2.42, "Cl113–Ge110": 2.2, "Ge112–Cl113": 4.62, "Ge110–Ge4": 2.64}, "stiff_vibrations_per_cm": [2115, 2133, 2138], "bonded_neighbours_Å": {"Ge3": "Ge112 2.42, Ge14 2.43, Ge15 2.43, Ge17 2.43", "Ge4": "Ge16 2.47, Ge13 2.51, Ge18 2.52, Ge110 2.64", "Ge110": "Cl113 2.20, Ge2 2.62, Ge6 2.62, Ge4 2.64, Ge16 2.85", "Ge112": "H114 1.53, H115 1.53, H116 1.53, Ge3 2.42", "Cl113": "Ge110 2.20"}, "loewdin_charges_e": {"Ge3": 0.01, "Ge4": 0.0, "Ge110": 0.31, "Ge112": 0.27, "Cl113": -0.25, "mean of all atoms": 0.03}, "gap_eV": {"r²SCAN+rVV10": 0.54, "HSE06-D3(BJ)": 0.81}, "dipole_e_Å": -0.5}]}, "structures": {"about": "Positions in Å of the reacting groups and the atoms that hold them, with the vacuum along +z. The slab is periodic in its plane, so two bonded atoms may be printed a cell apart. The minima and saddles are r²SCAN+rVV10's.", "the path's start": "Ge2 9.30 0.11 18.04; Ge3 5.73 2.00 18.72; Ge4 12.60 2.00 18.01; Ge6 9.29 3.91 18.05; Ge13 13.77 -0.14 17.50; Ge14 6.85 0.15 17.51; Ge15 3.60 2.01 17.48; Ge16 10.38 2.01 16.86; Ge17 6.84 3.86 17.51; Ge18 13.77 4.16 17.50; Ge110 10.44 2.00 19.47; Ge112 7.64 2.01 21.82; Cl113 9.64 2.01 22.69; H114 7.58 3.28 21.00; H115 7.59 0.74 20.99; H116 6.66 2.00 22.99", "the saddle": "Ge2 9.31 0.13 18.05; Ge3 5.72 2.00 18.60; Ge4 12.58 2.00 18.04; Ge6 9.31 3.88 18.05; Ge13 13.76 -0.14 17.51; Ge14 6.86 0.12 17.47; Ge15 3.55 2.01 17.48; Ge16 10.40 2.01 16.85; Ge17 6.86 3.89 17.47; Ge18 13.76 4.15 17.51; Ge110 10.39 2.01 19.55; Ge112 7.28 2.01 21.04; Cl113 9.40 2.01 22.11; H114 7.57 3.35 20.41; H115 7.58 0.67 20.40; H116 6.31 2.00 22.20", "the path's end": "Ge2 9.36 0.17 18.11; Ge3 5.77 2.00 18.23; Ge4 12.50 2.00 18.11; Ge6 9.36 3.84 18.11; Ge13 13.72 -0.11 17.54; Ge14 6.95 0.02 17.46; Ge15 3.47 2.01 17.45; Ge16 10.39 2.01 16.82; Ge17 6.94 3.99 17.46; Ge18 13.73 4.12 17.53; Ge110 10.38 2.01 19.68; Ge112 5.82 2.00 20.66; Cl113 10.28 2.01 21.87; H114 6.53 3.26 21.15; H115 6.58 0.77 21.15; H116 4.40 1.97 21.20"}, "run_times": ["relaxations with the learned potential PET-MAD and D3(BJ) (111 atoms): 57 s on 8 vCPUs (AMD EPYC).", "search for the step's paths with the learned potential PET-MAD and D3(BJ) (116 atoms): 1,703 s on 16 vCPUs (AMD EPYC).", "r²SCAN+rVV10 relaxation in our DFT code, with the learned potential PET-MAD choosing the steps, 4 runs (111 to 116 atoms): 97 to 415 s each on 16 vCPUs (AMD EPYC, Intel Xeon).", "r²SCAN+rVV10 single point in our DFT code, with a search for lower electronic states, 7 runs (111 to 116 atoms): 331 to 974 s each on 16 vCPUs (AMD EPYC, AMD EPYC 9755, Intel Xeon).", "r²SCAN+rVV10 relaxation of a molecule in our DFT code, with the learned potential PET-MAD choosing the steps (5 atoms): 51 s on 8 vCPUs (Intel Xeon).", "r²SCAN+rVV10 single point of a molecule in our DFT code, with a search for lower electronic states (5 atoms): 28 s on 8 vCPUs (AMD EPYC).", "r²SCAN+rVV10 search for saddles and their ends in our DFT code, with the learned potential PET-MAD choosing the steps (116 atoms): 4,135 s on 16 vCPUs (Intel Xeon).", "rev-vdW-DF2 single point of a molecule in our DFT code, with a search for lower electronic states (5 atoms): 19 s on 8 vCPUs (AMD EPYC).", "RPBE single point of a molecule in our DFT code, with a search for lower electronic states (5 atoms): 12 s on 8 vCPUs (AMD EPYC).", "HSE06-D3(BJ) single point of a molecule in our DFT code, with a search for lower electronic states (5 atoms): 21 s on 8 vCPUs (AMD EPYC).", "rev-vdW-DF2 single point in our DFT code, with a search for lower electronic states (111 atoms): 1,041 s on 16 vCPUs (Intel Xeon).", "RPBE single point in our DFT code, with a search for lower electronic states (111 atoms): 260 s on 16 vCPUs (AMD EPYC).", "HSE06-D3(BJ) single point in our DFT code, with a search for lower electronic states (111 atoms): 1,882 s on 32 vCPUs (Intel Xeon).", "rev-vdW-DF2 single points on 3 structures in our DFT code, with a search for lower electronic states (116 atoms): 975 s on 16 vCPUs (AMD EPYC).", "RPBE single points on 3 structures in our DFT code, with a search for lower electronic states (116 atoms): 1,214 s on 16 vCPUs (Intel Xeon).", "HSE06-D3(BJ) single points on 3 structures in our DFT code, with a search for lower electronic states (116 atoms): 126 s on one H100.", "r²SCAN+rVV10 force constants by finite differences in our DFT code, 4 runs (111 to 116 atoms): 2,016 to 7,439 s each on 16 vCPUs (AMD EPYC, Intel Xeon).", "r²SCAN+rVV10 force constants by finite differences in our DFT code (5 atoms): 81 s on 8 vCPUs (AMD EPYC)."]}